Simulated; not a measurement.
{"formula": "TlAgPuS3", "space_group": "Cmcm", "property": "orbital make-up of the electronic states", "method": {"name": "r²SCAN, with Löwdin's projections of the states", "program": "our DFT code", "known_error": "In our tests on 61 crystals, our DFT code and VASP agreed within 0.05 eV on a centre and 1 point on a share nine times in ten, but another choice of orbitals often changes a share by 10 to 60% of itself, and typically moves a centre by 0.1 eV, or by 0.3 for an early metal's d and 0.7 for a metal's p."}, "notes": ["Our DFT code projects the states on free atoms' orbitals, made orthogonal by Löwdin's method, and our own script averages over energy, so counts and shares are approximate.", "A shell's centre is the mean energy of the middle 80% of its filled states, over all its element's atoms, and its marks are the means around their 10% and 90% points. Its count includes its share of the bonds, so a formally empty shell has one too.", "Energies are from the valence-band top, and states are counted down to −12 eV, or −17 for Tl 6s, Tl 6p, Pu 6d and S 3p. A shell may have gaps between its marks, so its centre is a mean and needn't be a level. Weight in a distant band can pull a mark far out, and the centre too.", "In reality the 5f states of Pu are much changed by spin–orbit coupling and by correlation, which are left out, so their figures are only a rough guide.", "The shares of the highest filled and the lowest empty state are means over any states that are degenerate with them. Those within 0.3 eV can differ, since a flatter band nearby can outweigh that state.", "The rest of the states lies in shells that aren't named, such as most elements' outer s, or in no orbital, as between the atoms. Most metals' empty p shells aren't projected on, so their neighbours' counts and shares take in part of that weight.", "The d shell of Pu is wide enough to take in part of the neighbours' states, so its weight in the filled states can be too high.", "These states are calculated without spin–orbit coupling, which would split Tl 6p.", "The remaining notes are on the crystal's structure and ground state.", "A partly filled 5f shell has several states in r²SCAN, and a calculation can end in one that is up to 0.1 eV per atom above the lowest, with another gap and another ranking of the magnetic orders.", "r²SCAN puts the filled 5f levels of plutonium too high and the empty ones too low, so the real gap may be much wider than r²SCAN's.", "r²SCAN can choose the wrong magnetic order, or give one to a crystal that really has none."], "caution": "The crystal's structure or ground state is in some doubt; see the notes after the results.", "values": {"filled_shells": {"Tl 6s": {"electrons_per_atom": 1.9, "centre_eV": -4.43, "lower_mark_eV": -5.9, "upper_mark_eV": -1.5}, "Tl 6p": {"electrons_per_atom": 0.8, "centre_eV": null, "lower_mark_eV": null, "upper_mark_eV": -1.0}, "Ag 4d": {"electrons_per_atom": 9.7, "centre_eV": -3.98, "lower_mark_eV": -4.8, "upper_mark_eV": -1.8}, "Pu 6d": {"electrons_per_atom": 2.4, "centre_eV": null, "lower_mark_eV": null, "upper_mark_eV": -1.6}, "Pu 5f": {"electrons_per_atom": 5.1, "centre_eV": -1.44, "lower_mark_eV": -2.5, "upper_mark_eV": -0.5}, "S 3p": {"electrons_per_atom": 4.5, "centre_eV": -2.45, "lower_mark_eV": -4.7, "upper_mark_eV": -0.8}}, "shares_within_0.3_eV_of_the_valence_band_top_percent": {"Pu 5f": 47, "S 3p": 35, "Ag 4d": 8, "Tl 6s": 5, "Tl 6p": 2, "Pu 6d": 1, "the rest": 2}, "shares_within_0.3_eV_of_the_conduction_band_bottom_percent": {"Pu 5f": 87, "S 3p": 8, "Pu 6d": 1, "Ag 4d": 1, "Tl 6p": 1, "the rest": 1}, "shares_of_the_highest_filled_state_percent": {"Pu 5f": 58, "S 3p": 25, "Tl 6s": 9, "Ag 4d": 6, "Tl 6p": 1, "the rest": 1}, "shares_of_the_lowest_empty_state_percent": {"Pu 5f": 96, "Tl 6p": 2, "S 3p": 1, "the rest": 1}, "other_spins_edge_below_the_valence_band_top_eV": 0.15, "other_spins_edge_above_the_conduction_band_bottom_eV": 1.19, "top_and_bottom_have_opposite_spins": false}, "structure": {"cell": {"a": 4.103, "b": 13.778, "c": 10.589}, "sites": [["Tl", "4c", 0, 0.2727, 0.25], ["Ag", "4c", 0, 0.5657, 0.25], ["Pu", "4a", 0, 0, 0], ["S", "4c", 0, 0.9461, 0.25], ["S", "8f", 0, 0.3734, 0.5318]], "relaxed_in": "r²SCAN", "starting_structure": "a calculated one from the Open Quantum Materials Database"}, "ground_state": {"method": "r²SCAN", "program": "our DFT code", "energy_above_hull_meV_per_atom": 0, "magnetic_order": "ferromagnetic", "kind_of_order_is_decided_in_this_method": false}, "notes_on_the_results": {"notes": ["Part of Tl 6p lies far down, among the s bands, which pull its lower mark down to −12.3 eV, and can pull its centre too, which comes out at −4.00 eV, so neither is given as a value.", "Part of Pu 6d lies far down, among the s bands, which pull its lower mark down to −12.5 eV, and can pull its centre too, which comes out at −4.84 eV, so neither is given as a value.", "The remaining notes are on the crystal's structure and ground state.", "The ground state's moments on plutonium are the spins alone, without the orbital moments that spin–orbit coupling brings. The real moments on plutonium, and their order, may be quite different, or they may vanish.", "The magnetic order is undecided, since the lowest states are too close to rank with confidence.", "The gap depends on the order: in r²SCAN and on the same k-points, another state, with opposed spins and no net moment, has a gap that is 0.05 eV wider."]}, "run_times": {"this_property": ["Our DFT code, r²SCAN single point with density of states (12 atoms, 192 k-points, 1,176-point k-mesh for the density of states, spin-polarised): 2.7 min on 16 vCPUs (Intel Xeon)."]}}